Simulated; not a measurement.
{"formula": "ZrRuPtZn", "space_group": "F-43m", "property": "plasma frequency and Fermi velocity", "method": {"name": "r²SCAN", "program": "The DFT code and BoltzTraP2 26.3.1", "known_error": "In our tests on 28 metals, its plasma frequencies missed the measured ones by 13% in the median and were mostly too high, most of all in the magnets Fe and FeSn, at 1.7 and 2.6 times the measured."}, "notes": ["BoltzTraP2 interpolated the bands from 120 irreducible k-points. The sums over the Fermi surface are at 300 K, without spin–orbit coupling. The plasma frequency is Drude's, unscreened. All electrons are taken to have one mean free path λ, which isn't calculated. Correlations that make electrons heavier are left out."], "values": {"plasma_frequency_eV": 2.39, "rms_fermi_velocity_1e5_m_per_s": 6.05, "resistivity_times_mean_free_path_1e-16_ohm_m2": 54.3}, "structure": {"cell": {"a": 6.316}, "sites": [["Zr", "4a", 0, 0, 0], ["Ru", "4c", 0.25, 0.25, 0.25], ["Pt", "4d", 0.75, 0.75, 0.75], ["Zn", "4b", 0.5, 0.5, 0.5]], "relaxed_in": "r²SCAN", "starting_structure": "a calculated one from the Alexandria database"}, "ground_state": {"method": "r²SCAN", "program": "dft", "energy_above_hull_meV_per_atom": 0, "magnetic_order": "none"}, "notes_on_the_results": {"notes": ["On their own k-mesh, these sums have 0.094 states per eV and atom at the Fermi level."]}, "run_times": {"this_property": ["r²SCAN single point with band energies, 3 runs (4 atoms, 9×9×9 k-mesh): from 8 s (bands at 56 k-points) to 15 s (bands at 320 k-points) on 4 vCPUs (AMD EPYC), summing to 32 s.", "BoltzTraP2, band interpolation and Boltzmann transport, 2 runs (4 atoms): 8 s (4 bands, 56 irreducible k-points) and 9 s (5 bands, 120 irreducible k-points) on 4 vCPUs (AMD EPYC).", "Together these used 3.3 vCPU-minutes."]}}